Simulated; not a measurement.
{"formula": "CuZrS3", "space_group": "P2_1/m", "property": "electric field gradients and quadrupole couplings", "method": {"name": "r²SCAN", "program": "dft", "known_error": "In our tests on 74 crystals, none a known magnet or with a U, 83 quadrupole couplings lay typically 10% from the measured ones, but small ones can be far off, and in four salts with nearly degenerate d orbitals Fe's Mössbauer splittings were mostly 1.6 to 3 times too large."}, "notes": ["The gradients are for atoms at rest. Vzz is the tensor's principal value of largest size. A coupling is the size of eQVzz/h, for the isotope's tabulated quadrupole moment Q (Stone, IAEA, INDC(NDS)-0833, 2021). A site's number counts its element's sites in the structure's order.", "The gradients are those of the magnetic state, whose order, uneven filling of the orbitals or slight distortion can give a site a gradient or an asymmetry that the structure's symmetry forbids. Where it makes a site's atoms differ, the largest is given. An NQR line leaves out the hyperfine field of that order, which would split it.", "The remaining notes are on the crystal's structure and ground state.", "r²SCAN can choose the wrong magnetic order, or give one to a crystal that really has none."], "caution": "Some of these results are doubtful; see the notes after them.", "values": {"sites": {"Cu": {"Vzz_1e21_V_per_m2": -4.11, "asymmetry": 0.68, "Vzz_axis": "at 83° to its shortest bond (to S)", "isotope": "63Cu", "quadrupole_coupling_size_MHz": 21.9, "highest_NQR_line_MHz": 11.8}, "Zr": {"Vzz_1e21_V_per_m2": 4.22, "asymmetry": 0.29, "isotope": "91Zr", "quadrupole_coupling_size_MHz": 18.0, "highest_NQR_line_MHz": 5.3}, "S1": {"Vzz_1e21_V_per_m2": 5.63, "asymmetry": 0.99, "isotope": "33S", "quadrupole_coupling_size_MHz": 9.45, "highest_NQR_line_MHz": 5.44}, "S2": {"Vzz_1e21_V_per_m2": 4.88, "asymmetry": 0.46, "isotope": "33S", "quadrupole_coupling_size_MHz": 8.19, "highest_NQR_line_MHz": 4.24}}}, "structure": {"cell": {"a": 3.619, "b": 8.04, "c": 6.127, "beta": 98.81}, "sites": [["Cu", "2a", 0, 0, 0], ["Zr", "2e", 0.2576, 0.25, 0.5089], ["S", "2e", 0.8547, 0.25, 0.8287], ["S", "4f", 0.2969, 0.5587, 0.6938]], "relaxed_in": "r²SCAN", "starting_structure": "a calculated one from the Alexandria database"}, "ground_state": {"method": "r²SCAN", "program": "dft", "energy_above_hull_meV_per_atom": 83, "magnetic_order": "antiferromagnetic"}, "notes_on_the_results": {"notes": ["By Löwdin's projections, Cu's d orbitals hold 9.57 electrons, and dxy + dx²−y² − (dxz + dyz)/2 − dz² is −0.33, with z along the axis of Vzz. These counts move charge from anions to cations, so they compare only between sites with like neighbours, and to about 0.03 electron. A positive imbalance makes Vzz more positive, but uneven p orbitals, which aren't counted, often outweigh it.", "Where the asymmetry is near 1, Vzz's sign and axis say little.", "The remaining notes are on the crystal's structure and ground state.", "Calculated moments can open a gap as narrow as this crystal's in one that is really a metal, as r²SCAN's do in TaSe₂, though a real gap may also be wider."]}, "run_times": {"this_property": ["r²SCAN single point with electric field gradients (20 atoms, 264 k-points, spin-polarised): 46 s on 16 vCPUs (AMD EPYC).", "r²SCAN single point (20 atoms, 264 k-points, spin-polarised): 53 s on 16 vCPUs (AMD EPYC).", "Together these used 26 vCPU-minutes."]}}